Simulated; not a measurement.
{"formula": "LuCuW2O8", "space_group": "P2/c", "property": "infrared spectrum", "method": {"name": "r²SCAN, from the harmonic vibrations at Γ and the Born charges", "program": "dft", "known_error": "In our tests of r²SCAN on 200 measured infrared and Raman lines of 41 crystals, half of the frequencies were within 1.6% and nine in ten within 7%, soft ones worst, but no intensity was compared with a measurement."}, "notes": ["By symmetry, the optical modes are 17Ag + 19Bg, seen in Raman spectra alone; and 16Au + 17Bu, seen in infrared spectra alone.", "Only a few kinds of bond are examined in naming a mode's motion, so it may also stretch others.", "The lines are at their harmonic, transverse frequencies. Stability away from Γ wasn't calculated. Intensities are areas, averaged over directions and for a mole of the formula as it's written. A relative one has the largest as 100, and is null where symmetry forbids the line. Brackets give the direction of the field that is absorbed. Only the main shares of the kinetic energy are given.", "The values leave out spin–orbit coupling.", "The remaining notes are on the crystal's structure and ground state.", "r²SCAN binds monovalent Cu in oxides too weakly against divalent Cu and the metal, by about 0.1 eV for each Cu atom in our test against measurement. So it makes Cu₂O unstable against CuO and Cu, though the real one is stable.", "r²SCAN puts Cu's and Ag's filled d levels too high, so such a compound's gap is typically 0.8 to 1.5 eV too narrow, and can close."], "caution": "Some of these results are doubtful; see the notes after them.", "structure": {"cell": {"a": 4.976, "b": 5.868, "c": 10.822, "beta": 114.97}, "sites": [["Lu", "2e", 0, 0.1796, 0.25], ["Cu", "2f", 0.5, 0.7891, 0.25], ["W", "4g", 0.2358, 0.3228, 0.986], ["O", "4g", 0.1569, 0.4081, 0.6125], ["O", "4g", 0.2179, 0.135, 0.1132], ["O", "4g", 0.2714, 0.1303, 0.8645], ["O", "4g", 0.3413, 0.3891, 0.4031]], "relaxed_in": "r²SCAN", "starting_structure": "a measured one from the Crystallography Open Database"}, "values": {"infrared_active_lines": 33, "strongest_line_cm-1": 752, "its_intensity_km_per_mol": 2760, "total_intensity_km_per_mol": 11248, "highest_polar_longitudinal_frequency_cm-1": 884, "lines": [{"frequency_cm-1": 43, "symmetry": "Bu (⊥ b)", "relative_intensity": 0, "raman_active": false, "kinetic_energy": "W 52%, O 29%"}, {"frequency_cm-1": 58, "symmetry": "Au (∥ b)", "relative_intensity": 1, "raman_active": false, "kinetic_energy": "W 63%, O 21%, Lu 15%"}, {"frequency_cm-1": 70, "symmetry": "Bg", "relative_intensity": null, "raman_active": true, "kinetic_energy": "Lu 41%, W 41%"}, {"frequency_cm-1": 70, "symmetry": "Ag", "relative_intensity": null, "raman_active": true, "kinetic_energy": "Cu 58%, Lu 31%"}, {"frequency_cm-1": 78, "symmetry": "Au (∥ b)", "relative_intensity": 1, "raman_active": false, "kinetic_energy": "Cu 79%, W 15%"}, {"frequency_cm-1": 85, "symmetry": "Ag", "relative_intensity": null, "raman_active": true, "kinetic_energy": "Lu 39%, Cu 36%, W 20%"}, {"frequency_cm-1": 101, "symmetry": "Bg", "relative_intensity": null, "raman_active": true, "kinetic_energy": "Lu 42%, Cu 41%"}, {"frequency_cm-1": 111, "symmetry": "Bu (⊥ b)", "relative_intensity": 3, "raman_active": false, "kinetic_energy": "Lu 54%, W 17%, Cu 17%"}, {"frequency_cm-1": 114, "symmetry": "Ag", "relative_intensity": null, "raman_active": true, "kinetic_energy": "W 79%"}, {"frequency_cm-1": 116, "symmetry": "Bg", "relative_intensity": null, "raman_active": true, "kinetic_energy": "Cu 65%, W 21%"}, {"frequency_cm-1": 126, "symmetry": "Bu (⊥ b)", "relative_intensity": 2, "raman_active": false, "kinetic_energy": "Cu 62%, W 23%"}, {"frequency_cm-1": 128, "symmetry": "Au (∥ b)", "relative_intensity": 1, "raman_active": false, "kinetic_energy": "W 44%, Lu 28%, O 19%"}, {"frequency_cm-1": 139, "symmetry": "Au (∥ b)", "relative_intensity": 2, "raman_active": false, "kinetic_energy": "W 57%, Lu 28%"}, {"frequency_cm-1": 140, "symmetry": "Bg", "relative_intensity": null, "raman_active": true, "kinetic_energy": "Lu 34%, W 29%, O 28%"}, {"frequency_cm-1": 142, "symmetry": "Bg", "relative_intensity": null, "raman_active": true, "kinetic_energy": "W 39%, Cu 24%, Lu 21%"}, {"frequency_cm-1": 146, "symmetry": "Bu (⊥ b)", "relative_intensity": 3, "raman_active": false, "kinetic_energy": "Cu 52%, Lu 20%, W 15%"}, {"frequency_cm-1": 153, "symmetry": "Bu (⊥ b)", "relative_intensity": 4, "raman_active": false, "kinetic_energy": "Lu 44%, Cu 33%"}, {"frequency_cm-1": 163, "symmetry": "Ag", "relative_intensity": null, "raman_active": true, "kinetic_energy": "W 57%, O 34%"}, {"frequency_cm-1": 164, "symmetry": "Bg", "relative_intensity": null, "raman_active": true, "kinetic_energy": "W 36%, Cu 35%, O 17%"}, {"frequency_cm-1": 171, "symmetry": "Bg", "relative_intensity": null, "raman_active": true, "kinetic_energy": "O 47%, Lu 29%, W 18%"}, {"frequency_cm-1": 176, "symmetry": "Ag", "relative_intensity": null, "raman_active": true, "kinetic_energy": "O 62%, W 25%"}, {"frequency_cm-1": 216, "symmetry": "Bg", "relative_intensity": null, "raman_active": true, "kinetic_energy": "O 73%, W 26%"}, {"frequency_cm-1": 230, "symmetry": "Bu (⊥ b)", "relative_intensity": 13, "raman_active": false, "kinetic_energy": "O 83%"}, {"frequency_cm-1": 232, "symmetry": "Ag", "relative_intensity": null, "raman_active": true, "kinetic_energy": "W 72%, O 25%"}, {"frequency_cm-1": 233, "symmetry": "Au (∥ b)", "relative_intensity": 2, "raman_active": false, "kinetic_energy": "O 89%"}, {"frequency_cm-1": 241, "symmetry": "Ag", "relative_intensity": null, "raman_active": true, "kinetic_energy": "O 95%"}, {"frequency_cm-1": 254, "symmetry": "Bg", "relative_intensity": null, "raman_active": true, "kinetic_energy": "W 50%, O 36%"}, {"frequency_cm-1": 259, "symmetry": "Bu (⊥ b)", "relative_intensity": 6, "raman_active": false, "kinetic_energy": "O 85%"}, {"frequency_cm-1": 273, "symmetry": "Bu (⊥ b)", "relative_intensity": 9, "raman_active": false, "kinetic_energy": "O 83%"}, {"frequency_cm-1": 275, "symmetry": "Au (∥ b)", "relative_intensity": 4, "raman_active": false, "kinetic_energy": "O 94%"}, {"frequency_cm-1": 276, "symmetry": "Bu (⊥ b)", "relative_intensity": 28, "raman_active": false, "kinetic_energy": "O 90%"}, {"frequency_cm-1": 283, "symmetry": "Ag", "relative_intensity": null, "raman_active": true, "kinetic_energy": "O 93%"}, {"frequency_cm-1": 287, "symmetry": "Bg", "relative_intensity": null, "raman_active": true, "kinetic_energy": "O 98%"}, {"frequency_cm-1": 295, "symmetry": "Au (∥ b)", "relative_intensity": 0, "raman_active": false, "kinetic_energy": "O 94%"}, {"frequency_cm-1": 314, "symmetry": "Au (∥ b)", "relative_intensity": 1, "raman_active": false, "kinetic_energy": "O 92%"}, {"frequency_cm-1": 316, "symmetry": "Bg", "relative_intensity": null, "raman_active": true, "kinetic_energy": "O 96%"}, {"frequency_cm-1": 336, "symmetry": "Ag", "relative_intensity": null, "raman_active": true, "kinetic_energy": "O 98%"}, {"frequency_cm-1": 343, "symmetry": "Au (∥ b)", "relative_intensity": 17, "raman_active": false, "kinetic_energy": "O 86%"}, {"frequency_cm-1": 348, "symmetry": "Bu (⊥ b)", "relative_intensity": 4, "raman_active": false, "kinetic_energy": "O 85%"}, {"frequency_cm-1": 366, "symmetry": "Bg", "relative_intensity": null, "raman_active": true, "kinetic_energy": "O 94%"}, {"frequency_cm-1": 374, "symmetry": "Ag", "relative_intensity": null, "raman_active": true, "kinetic_energy": "O 95%"}, {"frequency_cm-1": 391, "symmetry": "Au (∥ b)", "relative_intensity": 4, "raman_active": false, "kinetic_energy": "O 99%"}, {"frequency_cm-1": 395, "symmetry": "Bu (⊥ b)", "relative_intensity": 3, "raman_active": false, "kinetic_energy": "O 96%"}, {"frequency_cm-1": 400, "symmetry": "Bg", "relative_intensity": null, "raman_active": true, "kinetic_energy": "O 93%"}, {"frequency_cm-1": 419, "symmetry": "Ag", "relative_intensity": null, "raman_active": true, "kinetic_energy": "O 97%"}, {"frequency_cm-1": 432, "symmetry": "Bu (⊥ b)", "relative_intensity": 4, "raman_active": false, "kinetic_energy": "O 99%"}, {"frequency_cm-1": 452, "symmetry": "Au (∥ b)", "relative_intensity": 4, "raman_active": false, "kinetic_energy": "O 98%"}, {"frequency_cm-1": 466, "symmetry": "Bu (⊥ b)", "relative_intensity": 15, "raman_active": false, "kinetic_energy": "O 95%", "motion": "stretches W–O"}, {"frequency_cm-1": 479, "symmetry": "Bg", "relative_intensity": null, "raman_active": true, "kinetic_energy": "O 99%"}, {"frequency_cm-1": 480, "symmetry": "Ag", "relative_intensity": null, "raman_active": true, "kinetic_energy": "O 100%"}, {"frequency_cm-1": 509, "symmetry": "Au (∥ b)", "relative_intensity": 23, "raman_active": false, "kinetic_energy": "O 96%", "motion": "stretches W–O"}, {"frequency_cm-1": 542, "symmetry": "Bg", "relative_intensity": null, "raman_active": true, "kinetic_energy": "O 100%", "motion": "stretches W–O"}, {"frequency_cm-1": 544, "symmetry": "Ag", "relative_intensity": null, "raman_active": true, "kinetic_energy": "O 100%", "motion": "stretches W–O"}, {"frequency_cm-1": 552, "symmetry": "Bu (⊥ b)", "relative_intensity": 85, "raman_active": false, "kinetic_energy": "O 92%", "motion": "stretches W–O"}, {"frequency_cm-1": 587, "symmetry": "Au (∥ b)", "relative_intensity": 3, "raman_active": false, "kinetic_energy": "O 93%", "motion": "stretches W–O"}, {"frequency_cm-1": 673, "symmetry": "Bg", "relative_intensity": null, "raman_active": true, "kinetic_energy": "O 98%", "motion": "stretches W–O"}, {"frequency_cm-1": 678, "symmetry": "Ag", "relative_intensity": null, "raman_active": true, "kinetic_energy": "O 98%", "motion": "stretches W–O"}, {"frequency_cm-1": 686, "symmetry": "Bu (⊥ b)", "relative_intensity": 12, "raman_active": false, "kinetic_energy": "O 94%", "motion": "stretches W–O"}, {"frequency_cm-1": 687, "symmetry": "Au (∥ b)", "relative_intensity": 41, "raman_active": false, "kinetic_energy": "O 94%", "motion": "stretches W–O"}, {"frequency_cm-1": 688, "symmetry": "Bg", "relative_intensity": null, "raman_active": true, "kinetic_energy": "O 95%", "motion": "stretches W–O"}, {"frequency_cm-1": 712, "symmetry": "Ag", "relative_intensity": null, "raman_active": true, "kinetic_energy": "O 95%", "motion": "stretches W–O"}, {"frequency_cm-1": 752, "symmetry": "Bu (⊥ b)", "relative_intensity": 100, "raman_active": false, "kinetic_energy": "O 90%", "motion": "stretches W–O"}, {"frequency_cm-1": 754, "symmetry": "Ag", "relative_intensity": null, "raman_active": true, "kinetic_energy": "O 91%", "motion": "stretches W–O"}, {"frequency_cm-1": 764, "symmetry": "Bg", "relative_intensity": null, "raman_active": true, "kinetic_energy": "O 91%", "motion": "stretches W–O"}, {"frequency_cm-1": 821, "symmetry": "Bg", "relative_intensity": null, "raman_active": true, "kinetic_energy": "O 96%", "motion": "stretches W–O"}, {"frequency_cm-1": 838, "symmetry": "Au (∥ b)", "relative_intensity": 8, "raman_active": false, "kinetic_energy": "O 98%", "motion": "stretches W–O"}, {"frequency_cm-1": 839, "symmetry": "Bu (⊥ b)", "relative_intensity": 4, "raman_active": false, "kinetic_energy": "O 99%", "motion": "stretches W–O"}, {"frequency_cm-1": 874, "symmetry": "Ag", "relative_intensity": null, "raman_active": true, "kinetic_energy": "O 97%", "motion": "stretches W–O"}, {"frequency_cm-1": 881, "symmetry": "Au (∥ b)", "relative_intensity": 1, "raman_active": false, "kinetic_energy": "O 91%", "motion": "stretches W–O"}]}, "ground_state": {"method": "r²SCAN", "program": "dft", "energy_above_hull_meV_per_atom": 5, "magnetic_order": "none"}, "notes_on_the_results": {"notes": ["The second strongest line, at 552 cm⁻¹, is 85% as strong as the strongest, so a small error could make them change places.", "The Born charges, as means over directions and each element's atoms, are 4.65 for Lu, 0.83 for Cu, 5.99 for W and −2.18 for O. A line's dipole needn't follow from the mean Born charges, since their principal values run from 3.91 to 5.67 for Lu, from 0.45 to 1.03 for Cu and from −4.55 to −0.81 for O."]}, "run_times": {"this_property": ["r²SCAN DFPT Γ-point phonons, permittivity and Born charges with their ground state (24 atoms, 80 k-points, further k-points of its own for the field's response): 3.9 min on 16 vCPUs (Intel Xeon)."]}}